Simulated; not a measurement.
{"formula": "Sc4CoRh2Zn", "space_group": "R-3m", "property": "a calculation that gave no result", "of": {"calculation": "the spins' linear response", "settings": {"transition": "Néel", "functional": "r2SCAN"}}, "method": {"name": "the spins' linear response, for the crystal as relaxed in r²SCAN", "program": "dft"}, "notes": ["The remaining notes are on the crystal's structure and ground state.", "r²SCAN puts the magnetic metals Cr, Fe and Co too low in energy beside many of their compounds, so one that has been made can seem unstable, most of all where that element is among its competing phases.", "r²SCAN can give a metal moments that are too large, or that the real one lacks, and can choose the wrong order."], "structure": {"cell": {"a": 4.559, "c": 22.402}, "sites": [["Sc", "6c", 0, 0, 0.1213], ["Sc", "6c", 0, 0, 0.3721], ["Co", "3a", 0, 0, 0], ["Rh", "6c", 0, 0, 0.2496], ["Zn", "3b", 0, 0, 0.5]], "relaxed_in": "r²SCAN", "starting_structure": "a calculated one from the Alexandria database"}, "ground_state": {"method": "r²SCAN", "program": "dft", "energy_above_hull_meV_per_atom": 43, "magnetic_order": "antiferromagnetic"}, "notes_on_the_results": {"notes": ["The calculation in r²SCAN gave no ordering temperature. The response couldn't be completed, as happens where a moment dies on the finer mesh or the state is unstable, so there are no values."]}, "run_times": {"this_calculation": ["r²SCAN single point (16 atoms, 72 k-points, spin-polarised, light settings): 8 s on 16 vCPUs (AMD EPYC).", "r²SCAN single point with exchange couplings, stopped by an error (16 atoms, 384 k-points, spin-polarised): 2.7 min on 16 vCPUs (AMD EPYC).", "Together these used 45 vCPU-minutes."]}}